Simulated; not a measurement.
{"material": "Ru(0001) on Ti-ended TiB₂(0001) (aluminium diboride structure)", "family": "metal films on borides", "design": {"metal": "Ru(0001)", "substrate": "TiB2(0001):Ti"}, "interface": "Ru(0001) on Ti-ended TiB₂(0001) (aluminium diboride structure)", "metal_structure": "hcp", "model": "A clean film on a clean face, at 0 K. It is strained to a common cell with at least six of its atoms to a layer, and never to a smaller one or a multiple of that, even where the two lattices match, so it usually meets the face at many different sites. The work of adhesion is the work to part them, or twice the metal's surface energy if that is less. The contact angle follows from it by the Young–Dupré equation.", "method": "r²SCAN+rVV10 with PAW at 450 eV, in the DFT code. The learned potential PET-MAD searched for the face's reconstruction and the film's placing, and DFT relaxed the lowest that it found, with the ceramic's lower half held and the film's outer layers rigid. There is no dipole correction. Each material's crystal and surface energy, and an insulator's band edges, were calculated once beforehand, and aren't among this design's timed runs.", "check_against_measurements": {"summary": "The work of adhesion was compared with published wetting, mostly read at second hand (Samsonov 1973, Passerone 2006 and 2007, and others). Nearly all is of liquid drops, whose works were divided by 0.78, the median ratio of the liquids' measured tensions to the calculated surface energies. On 18 pairs, changes were 1.21 J/m² off, against 1.36 for predicting none. All 18 were calculated to wet fully, though 13 were measured at over 90°, perhaps on oxidised faces. Each value is then twice the metal's surface energy, whatever the substrate. With one disputed pair, Cu on TiB₂, the method is no better than predicting no change. The height is unchecked. Those pairs are all on TiB₂, ZrB₂ and HfB₂, so the other borides are unchecked, as are films of Sb, Bi and compounds.", "properties": {"work of adhesion": {"bar": "missed, with an error in a change of 1.21 J/m² where at most 0.45 was allowed, and 55% of signs right where 80% were needed", "least_change_taken_as_resolved": "1.3 J/m²"}}}, "work_of_adhesion_J_per_m2": 5.93, "work_to_part_J_per_m2": 5.93, "work_to_part_before_sides_relax_J_per_m2": 6.15, "work_to_part_by_PET_MAD_J_per_m2": 5.3, "contact_angle_degrees": 34, "metal_surface_energy_J_per_m2": 3.24, "ceramic_surface_energy_mean_of_both_faces_J_per_m2": 4.68, "first_layer_above_highest_ceramic_atom_angstrom": 2.24, "first_layer_to_nearest_ceramic_atom": {"Ru–Ti": {"least_angstrom": 2.41, "mean_angstrom": 2.55}, "Ru–B": {"least_angstrom": 3.84, "mean_angstrom": 3.91}}, "area_angstrom2": 55.4, "film_principal_strains": [-0.0111, -0.0111], "angle_as_laid_between_film_shortest_in_plane_bond_and_face_shortest_repeat_degrees": 19.1, "k_mesh": [4, 4, 1], "structure_relaxed_by_PET_MAD": {"cell_angstrom": [[-7.556, 2.618, 0.0], [-6.045, -5.235, 0.0], [0.0, 0.0, 27.64]], "elements": ["Ti", "Ti", "Ti", "Ti", "Ti", "Ti", "Ti", "B", "B", "B", "B", "B", "B", "B", "B", "B", "B", "B", "B", "B", "B", "Ti", "Ti", "Ti", "Ti", "Ti", "Ti", "Ti", "B", "B", "B", "B", "B", "B", "B", "B", "B", "B", "B", "B", "B", "B", "Ti", "Ti", "Ti", "Ti", "Ti", "Ti", "Ti", "B", "B", "B", "B", "B", "B", "B", "B", "B", "B", "B", "B", "B", "B", "Ru", "Ru", "Ru", "Ru", "Ru", "Ru", "Ru", "Ru", "Ru", "Ru", "Ru", "Ru", "Ru", "Ru", "Ru", "Ru", "Ru", "Ru", "Ru", "Ru", "Ru", "Ru", "Ru", "Ru", "Ru", "Ru", "Ru", "Ru", "Ru", "Ru", "Ru", "Ru", "Ru", "Ru", "Ru", "Ru"], "positions_angstrom": [[-10.589, -2.602, 13.472], [-9.072, -0.082, 13.472], [-7.534, -2.613, 13.469], [-5.968, 0.044, 13.475], [-4.529, -2.617, 13.46], [-3.021, -0.015, 13.468], [-7.623, 2.66, 13.473], [-4.531, 0.886, 11.867], [-9.057, -1.751, 11.867], [-7.565, -4.366, 11.866], [-6.033, -1.736, 11.882], [-12.1, -1.739, 11.882], [-3.02, -1.756, 11.881], [-7.556, 0.873, 11.902], [-9.066, -3.489, 11.882], [-7.539, -0.868, 11.886], [-6.05, -3.482, 11.865], [-4.522, -0.869, 11.866], [-10.581, -0.882, 11.865], [-1.515, -0.887, 11.883], [-6.055, 1.757, 11.883], [-10.58, -2.617, 10.261], [-9.063, -0.001, 10.264], [-7.554, -2.615, 10.261], [-6.044, 0.005, 10.264], [-4.533, -2.617, 10.26], [-3.021, -0.0, 10.261], [-0.003, -0.001, 10.264], [-4.534, 0.872, 8.652], [-9.068, -1.745, 8.652], [-7.556, -4.363, 8.652], [-6.045, -1.745, 8.652], [-12.09, -1.745, 8.652], [-3.022, -1.745, 8.652], [-7.556, 0.872, 8.652], [-9.068, -3.49, 8.652], [-7.556, -0.872, 8.652], [-6.045, -3.49, 8.652], [-4.534, -0.872, 8.652], [-10.579, -0.872, 8.652], [-1.511, -0.872, 8.652], [-6.045, 1.745, 8.652], [-10.579, -2.618, 6.996], [-9.068, 0.0, 6.996], [-7.556, -2.618, 6.996], [-6.045, 0.0, 6.996], [-4.534, -2.618, 6.996], [-3.022, 0.0, 6.996], [0.0, 0.0, 6.996], [-4.534, 0.872, 5.5], [-9.068, -1.745, 5.5], [-7.556, -4.363, 5.5], [-6.045, -1.745, 5.5], [-12.09, -1.745, 5.5], [-3.022, -1.745, 5.5], [-7.556, 0.872, 5.5], [-9.068, -3.49, 5.5], [-7.556, -0.873, 5.5], [-6.045, -3.49, 5.5], [-4.534, -0.873, 5.5], [-10.579, -0.873, 5.5], [-1.511, -0.873, 5.5], [-6.045, 1.745, 5.5], [-8.587, -2.018, 15.711], [-6.605, -0.349, 15.784], [-10.522, -3.833, 15.711], [-6.011, -2.954, 15.672], [-4.037, -1.139, 15.672], [-7.99, -4.604, 15.706], [-11.005, -1.131, 15.675], [-9.029, 0.702, 15.773], [-12.957, -2.958, 15.769], [-9.03, -3.485, 17.854], [-7.022, -1.781, 17.868], [-5.021, -0.005, 17.854], [-6.491, -4.374, 17.853], [-4.497, -2.614, 17.852], [-2.511, -0.844, 17.864], [-11.511, -2.597, 17.865], [-9.53, -0.841, 17.856], [-7.517, 0.879, 17.885], [-8.523, -2.032, 20.012], [-6.508, -0.287, 20.012], [-10.538, -3.777, 20.012], [-6.005, -2.904, 20.012], [-3.99, -1.159, 20.012], [-8.02, -4.649, 20.012], [-11.042, -1.159, 20.012], [-9.027, 0.586, 20.012], [-13.057, -2.904, 20.012], [-9.027, -3.486, 22.14], [-7.012, -1.741, 22.14], [-4.997, 0.004, 22.14], [-6.508, -4.358, 22.14], [-4.493, -2.613, 22.14], [-2.478, -0.868, 22.14], [-11.546, -2.613, 22.14], [-9.531, -0.868, 22.14], [-7.516, 0.877, 22.14]]}, "structure_relaxed_by_DFT": {"cell_angstrom": [[-7.556, 2.618, 0.0], [-6.045, -5.235, 0.0], [0.0, 0.0, 27.64]], "elements": ["Ti", "Ti", "Ti", "Ti", "Ti", "Ti", "Ti", "B", "B", "B", "B", "B", "B", "B", "B", "B", "B", "B", "B", "B", "B", "Ti", "Ti", "Ti", "Ti", "Ti", "Ti", "Ti", "B", "B", "B", "B", "B", "B", "B", "B", "B", "B", "B", "B", "B", "B", "Ti", "Ti", "Ti", "Ti", "Ti", "Ti", "Ti", "B", "B", "B", "B", "B", "B", "B", "B", "B", "B", "B", "B", "B", "B", "Ru", "Ru", "Ru", "Ru", "Ru", "Ru", "Ru", "Ru", "Ru", "Ru", "Ru", "Ru", "Ru", "Ru", "Ru", "Ru", "Ru", "Ru", "Ru", "Ru", "Ru", "Ru", "Ru", "Ru", "Ru", "Ru", "Ru", "Ru", "Ru", "Ru", "Ru", "Ru", "Ru", "Ru", "Ru", "Ru"], "positions_angstrom": [[-10.588, -2.596, 13.47], [-9.081, -0.074, 13.469], [-7.531, -2.62, 13.468], [-5.975, 0.034, 13.47], [-4.534, -2.618, 13.456], [-3.032, -0.016, 13.467], [-7.616, 2.661, 13.469], [-4.532, 0.882, 11.877], [-9.06, -1.75, 11.878], [-7.563, -4.366, 11.876], [-6.038, -1.738, 11.886], [-12.098, -1.742, 11.886], [-3.02, -1.753, 11.885], [-7.556, 0.872, 11.906], [-9.066, -3.49, 11.889], [-7.545, -0.869, 11.894], [-6.049, -3.485, 11.874], [-4.526, -0.87, 11.874], [-10.58, -0.879, 11.874], [-1.514, -0.883, 11.891], [-6.052, 1.753, 11.892], [-10.578, -2.619, 10.266], [-9.066, 0.001, 10.269], [-7.558, -2.617, 10.266], [-6.046, 0.002, 10.269], [-4.534, -2.618, 10.263], [-3.022, 0.001, 10.266], [0.0, -0.002, 10.268], [-4.534, 0.872, 8.652], [-9.068, -1.745, 8.652], [-7.556, -4.363, 8.652], [-6.045, -1.745, 8.652], [-12.09, -1.745, 8.652], [-3.022, -1.745, 8.652], [-7.556, 0.872, 8.652], [-9.068, -3.49, 8.652], [-7.556, -0.872, 8.652], [-6.045, -3.49, 8.652], [-4.534, -0.872, 8.652], [-10.579, -0.872, 8.652], [-1.511, -0.872, 8.652], [-6.045, 1.745, 8.652], [-10.579, -2.618, 6.996], [-9.068, 0.0, 6.996], [-7.556, -2.618, 6.996], [-6.045, 0.0, 6.996], [-4.534, -2.618, 6.996], [-3.022, 0.0, 6.996], [0.0, 0.0, 6.996], [-4.534, 0.872, 5.5], [-9.068, -1.745, 5.5], [-7.556, -4.363, 5.5], [-6.045, -1.745, 5.5], [-12.09, -1.745, 5.5], [-3.022, -1.745, 5.5], [-7.556, 0.872, 5.5], [-9.068, -3.49, 5.5], [-7.556, -0.873, 5.5], [-6.045, -3.49, 5.5], [-4.534, -0.873, 5.5], [-10.579, -0.873, 5.5], [-1.511, -0.873, 5.5], [-6.045, 1.745, 5.5], [-8.582, -2.032, 15.706], [-6.596, -0.33, 15.765], [-10.518, -3.826, 15.706], [-6.011, -2.941, 15.678], [-4.024, -1.149, 15.676], [-8.0, -4.609, 15.703], [-11.022, -1.142, 15.681], [-9.019, 0.677, 15.757], [-12.984, -2.962, 15.752], [-9.032, -3.489, 17.853], [-7.013, -1.762, 17.876], [-5.012, -0.001, 17.871], [-6.507, -4.37, 17.871], [-4.499, -2.617, 17.857], [-2.501, -0.866, 17.873], [-11.538, -2.603, 17.874], [-9.533, -0.861, 17.872], [-7.521, 0.875, 17.895], [-8.53, -2.035, 19.981], [-6.515, -0.29, 19.981], [-10.545, -3.78, 19.981], [-6.011, -2.907, 19.981], [-3.996, -1.162, 19.981], [-8.026, -4.652, 19.981], [-11.049, -1.162, 19.981], [-9.034, 0.583, 19.981], [-13.064, -2.907, 19.981], [-9.034, -3.489, 22.109], [-7.019, -1.744, 22.109], [-5.004, 0.001, 22.109], [-6.515, -4.362, 22.109], [-4.5, -2.616, 22.109], [-2.485, -0.871, 22.109], [-11.552, -2.616, 22.109], [-9.537, -0.871, 22.109], [-7.522, 0.874, 22.109]]}, "run_times": ["search of a film's placings with PET-MAD (99 atoms): 42 s on 16 vCPUs (AMD EPYC).", "r²SCAN+rVV10 relaxation of a slab, 5 runs (36 to 99 atoms): 25 to 225 s each on 16 vCPUs (AMD EPYC, Intel Xeon)."]}